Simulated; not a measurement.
{"material": "amorphous Si₉₅N₅ at 2.297 g/cm³", "nominal_atomic_percent": {"N": 5.0, "Si": 95.0}, "how_its_cells_were_made": "Learned potentials (NEPs) cooled 6 melts of about 99 atoms (starting temperature 1900 to 2200 K) at 3.3 to 240 K/ps, at the stated density. Of several coolings of each, the amorphous one of lowest energy was annealed by the learned potential PET-MAD. The amorphous ones were 4 from NEP89 and 2 from the NEP fitted to PBEsol. VASP, in r²SCAN+rVV10 without spin, then relaxed each glass's atoms at 0 K. Springs hindered gas molecules from forming while it was hot. The density is an input. So fast a quench leaves far more dangling bonds than a real film has, and the composition may really crystallise or unmix.", "cells": 6, "density": {"method": "It's an input.", "g_per_cm3": 2.3}, "pressure": {"method": "The static pressure at that density, in r²SCAN+rVV10 by our DFT code.", "known_error": "It was within 1.5 GPa of VASP's in 19 films. It depends on the quench, and isn't a prediction of a deposited film's stress.", "gpa": -0.8}, "thermal_conductivity": {"method": "Calculated by the harmonic theory of Allen and Feldman, in r²SCAN+rVV10 without spin, by our plane-wave PAW DFT code. That relaxed each cell's atoms again at its volume, to 0.003 eV/Å, and found its force constants by perturbation theory, at 500 eV and the k-point (¼, ¼, ¼). They were interpolated to 4×4×4 wavevectors, with the long-ranged forces of the Born charges. Those forces are left out in cells 2, 4, 5 and 6, where the filled and empty levels at that k-point, which may be a defect's, lie within 0.5 eV, and the levels there are smeared by 0.05 eV. A mode's diffusivity sums its couplings to the others by the heat flux, and we gave that sum's delta function a Gaussian's standard deviation of 1.1 to 1.2 meV, which is four spacings of the lower half of the modes. The modes have Bose–Einstein statistics, and the structure is frozen at every temperature. Anharmonicity, the long free paths of sound waves, any electrons' heat and a film's interfaces are left out.", "known_error": "It failed its check, and can read far too low. For 17 films of silicon nitride, silicon and carbon at room temperature, it gave a median 0.7 of the measured value, and 0.4 to 1.0 for eight in ten. It told them apart no better than one constant does. Hydrogenated silicon came out at a third of the measured value, and a bulk diamond-like carbon at under a tenth. Three carbon films read 0.8 to 1.5 at room temperature, and 0.4 to 0.9 at 100 K.", "numerical_tests": "In tests on ten networks' cells, more k-points moved the value at 300 K by 1% or less, and the Born charges' forces by up to 3%. Twice the atoms raised silicon's by 11%. VASP's force constants, with our own sum, agreed within about 1% in one cell.", "cautions": ["Some of these results are doubtful; see the notes after them."], "at_300_k_w_per_m_k": 0.784, "its_standard_error_over_the_cells": 0.01, "by_cell_at_300_k_w_per_m_k": {"1": 0.802, "2": 0.793, "3": 0.774, "4": 0.803, "5": 0.791, "6": 0.739}, "thermal_diffusivity_at_300_k_mm2_per_s": 0.47, "by_temperature_w_per_m_k": {"100 K": 0.471, "150 K": 0.62, "200 K": 0.704, "250 K": 0.753, "300 K": 0.784, "400 K": 0.817, "500 K": 0.834, "600 K": 0.843}, "notes_on_the_results": {"cautions": ["In every cell, halving or doubling the Gaussian changes the value at 300 K by 11 to 14%.", "In every cell, halving or doubling the Gaussian changes the value at 100 K by 17 to 21%."]}}, "minimum_thermal_conductivity": {"method": "Cahill and Pohl's formula, for comparison, with the speeds of sound from Voigt's averages of VASP's r²SCAN+rVV10 elastic constants. For those a learned potential proposed how the ions follow a strain.", "known_error": "For 17 films, the value at 300 K was a median 0.75 of the measured one, and 0.55 to 1.5 for eight in ten. It told them apart no better than one constant does.", "longitudinal_and_transverse_speeds_km_per_s": [7.77, 4.56], "at_300_k_w_per_m_k": 1.1, "at_high_temperature_w_per_m_k": 1.3}, "thermodynamics": {"method": "Our harmonic sums over the same r²SCAN+rVV10 modes of our DFT code, at constant volume.", "known_error": "They weren't checked against measurements. They leave out anharmonicity, expansion, the glass transition and the configurational entropy.", "heat_capacity_j_per_g_k": {"100 K": 0.29, "150 K": 0.459, "200 K": 0.583, "250 K": 0.668, "300 K": 0.726, "400 K": 0.796, "500 K": 0.833, "600 K": 0.856}, "vibrational_entropy_at_300_k_j_per_k_and_mole_of_atoms": 20.0, "zero_point_energy_mev_per_atom": 61.5}, "vibrations": {"method": "Our sums over the same harmonic r²SCAN+rVV10 modes and Allen–Feldman diffusivities of our DFT code, with the cells pooled. A participation ratio is 1 where all atoms share a mode's energy equally.", "known_error": "They weren't checked against measurements. In four cells of various glasses, VASP's wavenumbers agreed within about 5 cm⁻¹ (root mean square). So small a cell describes the lowest band poorly, and overstates a localised mode's participation ratio.", "columns": ["per cent of the modes", "their mean diffusivity in mm²/s", "per cent of the conductivity at 300 K", "their mean participation ratio at Γ", "per cent of the infrared intensity at Γ, by the Born charges of cells 1 and 3"], "by_wavenumber_per_cm": {"0 to 50": [0.4, 4.994, 5.0, null, 0.0], "50 to 100": [3.3, 1.595, 13.9, 0.48, 2.1], "100 to 150": [12.7, 0.664, 21.8, 0.57, 1.1], "150 to 200": [14.9, 0.541, 20.4, 0.57, 1.9], "200 to 250": [5.7, 0.778, 10.8, 0.48, 1.1], "250 to 300": [6.9, 0.613, 9.8, 0.48, 2.5], "300 to 350": [8.4, 0.388, 7.2, 0.47, 3.5], "350 to 400": [10.0, 0.251, 5.1, 0.46, 3.6], "400 to 450": [12.7, 0.15, 3.6, 0.41, 4.5], "450 to 500": [13.6, 0.084, 2.0, 0.31, 6.8], "500 to 550": [6.6, 0.035, 0.4, 0.14, 2.3], "550 to 600": [1.5, 0.011, 0.0, 0.06, 1.5], "600 to 650": [0.1, 0.0, 0.0, 0.03, 0.1], "650 to 700": [0.1, 0.0, 0.0, 0.02, 0.0], "700 to 750": [0.4, 0.003, 0.0, 0.02, 10.2], "750 to 800": [0.8, 0.004, 0.0, 0.02, 13.6], "800 to 850": [0.8, 0.007, 0.0, 0.02, 16.1], "850 to 900": [0.8, 0.006, 0.0, 0.02, 18.0], "900 to 950": [0.3, 0.002, 0.0, 0.02, 7.0], "950 to 1000": [0.1, 0.004, 0.0, 0.02, 4.1]}}, "run_times": ["r²SCAN+rVV10 relaxation, perturbation theory with a field and Allen–Feldman sums in our DFT code, 2 runs (97 atoms): 1,502 to 1,818 s each on 16 vCPUs (AMD EPYC).", "r²SCAN+rVV10 relaxation, perturbation theory and Allen–Feldman sums in our DFT code, 4 runs (98 to 101 atoms): 971 to 1,872 s each on 16 vCPUs (AMD EPYC)."]}